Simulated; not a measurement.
{"material": "Ag(111) on TaSi₂(11−21) (C40 structure)", "family": "metal films on silicides and a germanide", "design": {"metal": "Ag(111)", "substrate": "TaSi2(11-21)"}, "interface": "Ag(111) on TaSi₂(11−21) (C40 structure)", "metal_structure": "fcc", "model": "A clean film on a clean face, at 0 K. It is strained to a common cell with at least six of its atoms to a layer, and never to a smaller one or a multiple of that, even where the two lattices match, so it usually meets the face at many different sites. The work of adhesion is the work to part them, or twice the metal's surface energy if that is less. The contact angle follows from it by the Young–Dupré equation.", "method": "r²SCAN+rVV10 with PAW at 450 eV, in the DFT code. The learned potential PET-MAD searched for the face's reconstruction and the film's placing, and DFT relaxed the lowest that it found, with the ceramic's lower half held and the film's outer layers rigid. There is no dipole correction. Each material's crystal and surface energy, and an insulator's band edges, were calculated once beforehand, and aren't among this design's timed runs.", "check_against_measurements": {"summary": "No measurement of wetting was found for these crystals, so the values are unchecked. On insulating oxides and halides, the same method's changes were 0.73 J/m² off, against 0.84 for predicting none.", "properties": {}}, "warnings": ["To fit the cell, the film is strained by over 7% in one direction, far more than a thick film would hold. The work to part is that strained film's, while the metal's surface energy, which sets the contact angle and caps the work of adhesion, is the unstrained one."], "work_of_adhesion_J_per_m2": 2.21, "work_to_part_J_per_m2": 2.21, "work_to_part_before_sides_relax_J_per_m2": 2.35, "work_to_part_by_PET_MAD_J_per_m2": 1.8, "given_back_as_sides_relax_J_per_m2": {"film": 0.1, "ceramic": 0.05}, "contact_angle_degrees": 39, "metal_surface_energy_J_per_m2": 1.24, "ceramic_surface_energy_mean_of_both_faces_J_per_m2": 2.35, "first_layer_above_highest_ceramic_atom_angstrom": 2.09, "first_layer_to_nearest_ceramic_atom": {"Ag–Si": {"least_angstrom": 2.51, "mean_angstrom": 2.74, "film_atoms": 16, "film_atoms_near_the_least": 13, "near_means_within_angstrom": 0.35}, "Ag–Ta": {"least_angstrom": 2.7, "mean_angstrom": 3.17, "film_atoms": 16, "film_atoms_near_the_least": 6, "near_means_within_angstrom": 0.35}}, "in_the_top_angstrom_of_a_cell_of_the_bare_face": "6 Si and 3 Ta", "area_angstrom2": 115.2, "film_principal_strains": [0.0947, -0.0857], "angle_as_laid_between_film_shortest_in_plane_bond_and_face_shortest_repeat_degrees": 9.0, "k_mesh": [3, 2, 1], "crystals": ["TaSi₂ is indexed in P6422, with a = 4.767 Å, c = 6.556 Å, as DFT relaxed it. It started from the Crystallography Open Database's entry 1532207, which PET-MAD relaxed first."], "structure_relaxed_by_PET_MAD": {"cell_angstrom": [[8.105, 0.0, 0.0], [-0.304, 14.21, 0.0], [0.0, 0.0, 27.712]], "elements": ["Si", "Si", "Ta", "Ta", "Si", "Si", "Ta", "Ta", "Si", "Si", "Si", "Si", "Si", "Si", "Ta", "Ta", "Si", "Si", "Si", "Si", "Ta", "Ta", "Si", "Si", "Ta", "Ta", "Si", "Si", "Si", "Si", "Si", "Si", "Ta", "Ta", "Si", "Si", "Si", "Si", "Ta", "Ta", "Si", "Si", "Ta", "Ta", "Si", "Si", "Si", "Si", "Si", "Si", "Ta", "Ta", "Si", "Si", "Si", "Si", "Ta", "Ta", "Si", "Si", "Ta", "Ta", "Si", "Si", "Si", "Si", "Si", "Si", "Ta", "Ta", "Si", "Si", "Ag", "Ag", "Ag", "Ag", "Ag", "Ag", "Ag", "Ag", "Ag", "Ag", "Ag", "Ag", "Ag", "Ag", "Ag", "Ag", "Ag", "Ag", "Ag", "Ag", "Ag", "Ag", "Ag", "Ag", "Ag", "Ag", "Ag", "Ag", "Ag", "Ag", "Ag", "Ag", "Ag", "Ag", "Ag", "Ag", "Ag", "Ag", "Ag", "Ag", "Ag", "Ag", "Ag", "Ag", "Ag", "Ag", "Ag", "Ag", "Ag", "Ag", "Ag", "Ag", "Ag", "Ag", "Ag", "Ag", "Ag", "Ag", "Ag", "Ag", "Ag", "Ag", "Ag", "Ag"], "positions_angstrom": [[6.675, 4.74, 5.5], [2.47, 11.846, 5.5], [0.03, 2.428, 5.718], [3.931, 9.533, 5.718], [1.453, 0.162, 5.658], [5.353, 7.267, 5.658], [1.06, 5.326, 5.982], [4.961, 12.43, 5.982], [3.996, 0.518, 5.812], [7.897, 7.623, 5.812], [2.499, 3.129, 5.872], [6.399, 10.234, 5.872], [5.675, 2.537, 6.167], [1.47, 9.642, 6.167], [4.274, 4.926, 6.389], [0.069, 12.031, 6.389], [7.098, 0.098, 6.205], [2.894, 7.203, 6.205], [1.434, 1.582, 7.733], [5.334, 8.687, 7.733], [6.715, 6.362, 7.795], [2.51, 13.466, 7.795], [-0.016, 4.035, 7.862], [3.884, 11.14, 7.862], [3.928, 2.273, 8.046], [7.829, 9.378, 8.046], [1.133, 6.946, 8.087], [5.033, 14.051, 8.087], [2.431, 4.708, 8.165], [6.332, 11.813, 8.165], [4.202, 6.522, 8.469], [-0.003, 13.627, 8.469], [7.039, 1.767, 8.523], [2.834, 8.872, 8.523], [5.671, 4.117, 8.577], [1.466, 11.222, 8.577], [0.013, 5.572, 9.96], [3.903, 12.689, 9.965], [1.402, 3.22, 10.043], [5.306, 10.32, 10.056], [2.815, 0.923, 10.054], [6.736, 8.018, 10.047], [2.482, 6.223, 10.426], [6.368, 13.33, 10.433], [3.919, 3.802, 10.396], [7.816, 10.912, 10.417], [5.242, 1.553, 10.358], [1.048, 8.667, 10.35], [6.996, 3.388, 10.673], [2.795, 10.495, 10.67], [5.646, 5.731, 10.762], [1.434, 12.838, 10.772], [0.357, 0.956, 10.788], [4.29, 8.042, 10.793], [2.829, 2.392, 12.227], [6.76, 9.45, 12.248], [4.17, 0.114, 12.232], [0.023, 7.209, 12.209], [1.39, 4.853, 12.304], [5.246, 11.983, 12.299], [5.31, 3.083, 12.569], [1.134, 10.177, 12.599], [3.869, 5.328, 12.66], [-0.333, 12.467, 12.682], [6.651, 0.756, 12.598], [2.478, 7.894, 12.528], [1.563, 0.294, 12.899], [5.534, 7.354, 12.948], [0.303, 2.611, 12.874], [4.242, 9.717, 12.826], [7.096, 4.952, 12.936], [2.858, 12.053, 13.015], [11.14, 17.153, 14.897], [16.534, 16.221, 15.49], [13.208, 15.374, 14.977], [12.206, 19.746, 15.134], [9.089, 18.967, 15.016], [14.362, 17.95, 15.199], [10.143, 21.574, 15.012], [15.064, 20.751, 15.06], [10.9, 24.307, 15.318], [16.16, 23.277, 15.2], [13.039, 22.597, 15.261], [12.21, 26.839, 15.089], [8.853, 26.02, 15.154], [14.271, 25.142, 14.534], [10.137, 28.583, 15.18], [15.122, 28.001, 14.895], [12.811, 17.14, 17.405], [10.032, 16.206, 17.611], [14.866, 15.381, 17.507], [13.866, 19.751, 17.489], [10.769, 18.918, 17.442], [15.986, 18.018, 17.566], [11.785, 21.54, 17.511], [8.73, 20.7, 17.382], [12.781, 24.332, 17.452], [9.726, 23.301, 17.583], [14.753, 22.431, 17.531], [13.837, 26.912, 17.362], [10.631, 26.05, 17.518], [15.76, 25.057, 17.489], [11.74, 28.613, 17.491], [8.551, 27.819, 17.451], [14.575, 17.087, 19.859], [11.554, 16.199, 19.859], [8.534, 15.311, 19.859], [15.531, 19.752, 19.859], [12.511, 18.864, 19.859], [9.49, 17.975, 19.859], [13.467, 21.528, 19.859], [10.446, 20.64, 19.859], [14.423, 24.192, 19.859], [11.402, 23.304, 19.859], [8.382, 22.416, 19.859], [15.379, 26.857, 19.859], [12.358, 25.968, 19.859], [9.338, 25.08, 19.859], [13.315, 28.633, 19.859], [10.294, 27.745, 19.859], [11.185, 17.679, 22.212], [16.27, 16.791, 22.212], [13.249, 15.903, 22.212], [12.141, 20.344, 22.212], [9.121, 19.456, 22.212], [14.206, 18.567, 22.212], [10.077, 22.12, 22.212], [15.162, 21.232, 22.212], [11.033, 24.784, 22.212], [16.118, 23.896, 22.212], [13.097, 23.008, 22.212], [11.989, 27.449, 22.212], [8.969, 26.561, 22.212], [14.053, 25.672, 22.212], [9.925, 29.225, 22.212], [15.01, 28.337, 22.212]]}, "structure_relaxed_by_DFT": {"cell_angstrom": [[8.105, 0.0, 0.0], [-0.304, 14.21, 0.0], [0.0, 0.0, 27.712]], "elements": ["Si", "Si", "Ta", "Ta", "Si", "Si", "Ta", "Ta", "Si", "Si", "Si", "Si", "Si", "Si", "Ta", "Ta", "Si", "Si", "Si", "Si", "Ta", "Ta", "Si", "Si", "Ta", "Ta", "Si", "Si", "Si", "Si", "Si", "Si", "Ta", "Ta", "Si", "Si", "Si", "Si", "Ta", "Ta", "Si", "Si", "Ta", "Ta", "Si", "Si", "Si", "Si", "Si", "Si", "Ta", "Ta", "Si", "Si", "Si", "Si", "Ta", "Ta", "Si", "Si", "Ta", "Ta", "Si", "Si", "Si", "Si", "Si", "Si", "Ta", "Ta", "Si", "Si", "Ag", "Ag", "Ag", "Ag", "Ag", "Ag", "Ag", "Ag", "Ag", "Ag", "Ag", "Ag", "Ag", "Ag", "Ag", "Ag", "Ag", "Ag", "Ag", "Ag", "Ag", "Ag", "Ag", "Ag", "Ag", "Ag", "Ag", "Ag", "Ag", "Ag", "Ag", "Ag", "Ag", "Ag", "Ag", "Ag", "Ag", "Ag", "Ag", "Ag", "Ag", "Ag", "Ag", "Ag", "Ag", "Ag", "Ag", "Ag", "Ag", "Ag", "Ag", "Ag", "Ag", "Ag", "Ag", "Ag", "Ag", "Ag", "Ag", "Ag", "Ag", "Ag", "Ag", "Ag"], "positions_angstrom": [[6.675, 4.74, 5.5], [2.47, 11.846, 5.5], [0.03, 2.428, 5.718], [3.931, 9.533, 5.718], [1.453, 0.162, 5.658], [5.353, 7.267, 5.658], [1.06, 5.326, 5.982], [4.961, 12.43, 5.982], [3.996, 0.518, 5.812], [7.897, 7.623, 5.812], [2.499, 3.129, 5.872], [6.399, 10.234, 5.872], [5.675, 2.537, 6.167], [1.47, 9.642, 6.167], [4.274, 4.926, 6.389], [0.069, 12.031, 6.389], [7.098, 0.098, 6.205], [2.894, 7.203, 6.205], [1.434, 1.582, 7.733], [5.334, 8.687, 7.733], [6.715, 6.362, 7.795], [2.51, 13.466, 7.795], [-0.016, 4.035, 7.862], [3.884, 11.14, 7.862], [3.928, 2.273, 8.046], [7.829, 9.378, 8.046], [1.133, 6.946, 8.087], [5.033, 14.051, 8.087], [2.431, 4.708, 8.165], [6.332, 11.813, 8.165], [4.202, 6.522, 8.469], [-0.003, 13.627, 8.469], [7.039, 1.767, 8.523], [2.834, 8.872, 8.523], [5.671, 4.117, 8.577], [1.466, 11.222, 8.577], [0.006, 5.574, 9.982], [3.902, 12.682, 9.992], [1.412, 3.23, 10.046], [5.322, 10.336, 10.057], [2.832, 0.91, 10.072], [6.753, 8.009, 10.057], [2.472, 6.205, 10.473], [6.362, 13.307, 10.486], [3.924, 3.8, 10.433], [7.825, 10.91, 10.454], [5.247, 1.568, 10.394], [1.052, 8.692, 10.379], [7.011, 3.395, 10.675], [2.817, 10.507, 10.679], [5.644, 5.737, 10.778], [1.431, 12.843, 10.797], [0.351, 0.964, 10.795], [4.287, 8.056, 10.798], [2.83, 2.399, 12.283], [6.778, 9.467, 12.287], [4.178, 0.097, 12.212], [0.018, 7.192, 12.18], [1.394, 4.823, 12.358], [5.3, 11.938, 12.376], [5.348, 3.09, 12.593], [1.181, 10.182, 12.618], [3.884, 5.34, 12.697], [-0.29, 12.499, 12.74], [6.666, 0.716, 12.666], [2.476, 7.875, 12.56], [1.623, 0.345, 12.892], [5.588, 7.398, 12.911], [0.29, 2.624, 12.873], [4.247, 9.71, 12.855], [7.119, 4.968, 12.951], [2.898, 12.057, 13.003], [11.192, 17.12, 14.96], [16.556, 16.16, 15.466], [13.23, 15.338, 14.944], [12.254, 19.72, 15.156], [9.14, 18.919, 15.045], [14.4, 17.904, 15.172], [10.17, 21.521, 15.032], [15.104, 20.701, 15.062], [10.921, 24.258, 15.33], [16.182, 23.234, 15.154], [13.084, 22.566, 15.246], [12.247, 26.801, 15.11], [8.911, 26.001, 15.134], [14.315, 25.132, 14.584], [10.171, 28.545, 15.166], [15.109, 27.933, 14.987], [12.834, 17.147, 17.371], [10.045, 16.232, 17.568], [14.871, 15.373, 17.469], [13.878, 19.769, 17.465], [10.799, 18.937, 17.441], [15.98, 18.01, 17.511], [11.792, 21.564, 17.479], [8.739, 20.685, 17.373], [12.798, 24.327, 17.413], [9.702, 23.296, 17.546], [14.778, 22.43, 17.495], [13.822, 26.911, 17.404], [10.647, 26.054, 17.49], [15.764, 25.069, 17.424], [11.743, 28.629, 17.457], [8.576, 27.831, 17.424], [14.569, 17.102, 19.785], [11.548, 16.214, 19.785], [8.528, 15.326, 19.785], [15.525, 19.767, 19.785], [12.505, 18.879, 19.785], [9.484, 17.991, 19.785], [13.461, 21.543, 19.785], [10.44, 20.655, 19.785], [14.417, 24.208, 19.785], [11.396, 23.319, 19.785], [8.376, 22.431, 19.785], [15.373, 26.872, 19.785], [12.353, 25.984, 19.785], [9.332, 25.096, 19.785], [13.309, 28.648, 19.785], [10.288, 27.76, 19.785], [11.179, 17.694, 22.138], [16.264, 16.806, 22.138], [13.244, 15.918, 22.138], [12.135, 20.359, 22.138], [9.115, 19.471, 22.138], [14.2, 18.583, 22.138], [10.071, 22.135, 22.138], [15.156, 21.247, 22.138], [11.027, 24.8, 22.138], [16.112, 23.911, 22.138], [13.091, 23.023, 22.138], [11.983, 27.464, 22.138], [8.963, 26.576, 22.138], [14.048, 25.688, 22.138], [9.919, 29.24, 22.138], [15.004, 28.352, 22.138]]}, "run_times": ["search of a film's placings with PET-MAD (136 atoms): 118 s on 16 vCPUs (AMD EPYC).", "r²SCAN+rVV10 relaxation of a slab, 5 runs (64 to 136 atoms): 53 to 426 s each on 16 vCPUs (AMD EPYC, Intel Xeon)."]}